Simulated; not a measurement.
{"formula": "C7H6Cl2OS", "space_group": "P2_12_12_1", "property": "electric field gradients and quadrupole couplings", "method": {"name": "r²SCAN+rVV10", "program": "dft", "known_error": "In our tests on 74 crystals, 83 quadrupole couplings of various elements lay typically 10% from the measured ones, and within 25% four times in five, though small ones can be far off."}, "notes": ["The gradients are for atoms at rest. Vzz is the tensor's principal value of largest size. A coupling is the size of eQVzz/h, for the isotope's tabulated quadrupole moment Q (Stone, IAEA, INDC(NDS)-0833, 2021). A site's number counts its element's sites in the structure's order.", "Our tests had no ²H. Where water or a CH₃, NH₃ or NH₄ group turns, a measured coupling is an average, and can be far smaller.", "The remaining notes are on the crystal's structure and ground state.", "In a crystal of molecules, the gap in r²SCAN+rVV10 was typically 35 to 45% narrower than by G₀W₀ in our tests."], "values": {"sites": {"C1": {"Vzz_1e21_V_per_m2": 2.6, "asymmetry": 0.23}, "C2": {"Vzz_1e21_V_per_m2": 2.56, "asymmetry": 0.2}, "C3": {"Vzz_1e21_V_per_m2": -3.63, "asymmetry": 0.57}, "C4": {"Vzz_1e21_V_per_m2": 3.08, "asymmetry": 0.19}, "C5": {"Vzz_1e21_V_per_m2": 3.0, "asymmetry": 0.19}, "C6": {"Vzz_1e21_V_per_m2": 3.93, "asymmetry": 0.76}, "C7": {"Vzz_1e21_V_per_m2": -2.17, "asymmetry": 0.31}, "H1": {"Vzz_1e21_V_per_m2": 2.87, "asymmetry": 0.07, "isotope": "2H", "quadrupole_coupling_size_MHz": 0.199, "highest_NQR_line_MHz": 0.153}, "H2": {"Vzz_1e21_V_per_m2": 2.67, "asymmetry": 0.05, "isotope": "2H", "quadrupole_coupling_size_MHz": 0.184, "highest_NQR_line_MHz": 0.14}, "H3": {"Vzz_1e21_V_per_m2": 2.86, "asymmetry": 0.07, "isotope": "2H", "quadrupole_coupling_size_MHz": 0.198, "highest_NQR_line_MHz": 0.152}, "H4": {"Vzz_1e21_V_per_m2": 2.69, "asymmetry": 0.06, "isotope": "2H", "quadrupole_coupling_size_MHz": 0.186, "highest_NQR_line_MHz": 0.142}, "H5": {"Vzz_1e21_V_per_m2": 2.82, "asymmetry": 0.04, "isotope": "2H", "quadrupole_coupling_size_MHz": 0.195, "highest_NQR_line_MHz": 0.148}, "H6": {"Vzz_1e21_V_per_m2": 2.75, "asymmetry": 0.07, "isotope": "2H", "quadrupole_coupling_size_MHz": 0.19, "highest_NQR_line_MHz": 0.146}, "O": {"Vzz_1e21_V_per_m2": 15.9, "asymmetry": 0.3, "isotope": "17O", "quadrupole_coupling_size_MHz": 9.82, "highest_NQR_line_MHz": 2.89}, "S": {"Vzz_1e21_V_per_m2": -18.8, "asymmetry": 0.2, "isotope": "33S", "quadrupole_coupling_size_MHz": 31.5, "highest_NQR_line_MHz": 15.8}, "Cl1": {"Vzz_1e21_V_per_m2": 36.2, "asymmetry": 0.09, "Vzz_axis": "towards a neighbouring C", "isotope": "35Cl", "quadrupole_coupling_size_MHz": 71.5, "highest_NQR_line_MHz": 35.8}, "Cl2": {"Vzz_1e21_V_per_m2": 34.7, "asymmetry": 0.13, "Vzz_axis": "towards a neighbouring C", "isotope": "35Cl", "quadrupole_coupling_size_MHz": 68.5, "highest_NQR_line_MHz": 34.3}}}, "structure": {"cell": {"a": 4.491, "b": 9.126, "c": 20.335}, "sites": [["C", "4a", 0.0444, 0.1195, 0.4124], ["C", "4a", 0.0657, 0.8543, 0.4232], ["C", "4a", 0.1526, 0.9937, 0.4426], ["C", "4a", 0.1343, 0.34, 0.1286], ["C", "4a", 0.156, 0.605, 0.1391], ["C", "4a", 0.2244, 0.4817, 0.2898], ["C", "4a", 0.2395, 0.4653, 0.1595], ["H", "4a", 0.1141, 0.2265, 0.4294], ["H", "4a", 0.0636, 0.3922, 0.2879], ["H", "4a", 0.1527, 0.7585, 0.448], ["H", "4a", 0.1262, 0.5894, 0.2827], ["H", "4a", 0.2106, 0.2331, 0.1446], ["H", "4a", 0.248, 0.701, 0.1631], ["O", "4a", 0.0825, 0.209, 0.7676], ["S", "4a", -0.0008, 0.551, 0.7256], ["Cl", "4a", 0.0876, 0.5219, 0.8668], ["Cl", "4a", 0.1001, 0.9884, 0.0076]], "relaxed_in": "r²SCAN+rVV10", "starting_structure": "a measured one from the Crystallography Open Database"}, "ground_state": {"method": "r²SCAN+rVV10", "program": "dft", "energy_above_hull_meV_per_atom": 262, "magnetic_order": "none"}, "notes_on_the_results": {"notes": ["By Löwdin's projections, Cl1's p orbital along the axis of Vzz holds 1.27 electrons, and the two across it 1.95 each on average; Cl2's p orbital along the axis of Vzz holds 1.28 electrons, and the two across it 1.93 each on average. These counts move charge from anions to cations, so they compare only between sites with like neighbours, and to about 0.03 electron. In our tests such counts followed large changes of a gradient, but not always those of about 10%.", "The remaining notes are on the crystal's structure and ground state.", "Its volume ends 6% smaller than in the measured structure from which it began. The calculation leaves out thermal and zero-point expansion."]}, "run_times": {"this_property": ["r²SCAN+rVV10 single point with electric field gradients (68 atoms, 56 k-points): 52 s on 16 vCPUs (Intel Xeon).", "r²SCAN+rVV10 single point (68 atoms, 56 k-points): 76 s on 16 vCPUs (Intel Xeon).", "Together these used 34 vCPU-minutes."]}}